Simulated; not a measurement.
{"material": "amorphous In₉₄Hf₆ oxide", "family": "amorphous oxide semiconductors", "design": {"base": "In", "second": "Hf", "second_percent": 6, "third": null, "third_percent": 0, "fourth": null, "fourth_percent": 0}, "nominal_atomic_percent": {"Hf": 2.37, "In": 37.15, "O": 60.47}, "method": "The learned potential PET-MAD-S 1.6 cooled 6 melts of about 100 atoms (starting temperature 3100 to 3700 K) at 69 to 630 K/ps, with its pressure corrected to DFT's, to 45% of their starting temperature, and then to 300 K in a few ps. r²SCAN+rVV10 then relaxed each glass's atoms and volume at 0 K. Springs kept the hot anions from pairing. So fast a quench leaves more disorder than a real glass has, and the composition may really crystallise or unmix. VASP then calculated the cells in r²SCAN+rVV10 at one k-point, without spin. A cell counts as relaxed if no force is over 0.15 eV/Å. A learned potential proposes how the ions follow a strain or a field, and directions in which it slides are pinned. That can leave one cell's modulus a fifth too high. The moduli are Voigt's averages, an upper bound. Neighbours are counted within 1.32 times the cation's usual distance to its three nearest anions, and their means are over the cations. The mean bond length averages each kind of bond's median. The formation energy is from the elements' crystals and molecules, whose runs had their own cutoff and k-meshes, with no correction. The electrons' responses are plain r²SCAN's. ε∞ is from our DFT code, by perturbation theory on a 3×3×3 mesh, with the cells as VASP had relaxed them. The ions' part of κ is VASP's, with Born charges from a finite field at one k-point. The spectrum is VASP's, of independent electrons on a 3×3×3 mesh, with the empty bands raised by HSE06's shift. Tauc's line is fitted where α is 30,000 to 200,000 per cm, and no gap is given where it ends well below the cells' lowest transitions. The index is at 633 nm, from our DFT code's ε∞, with that spectrum's dispersion.", "check_against_measurements": {"summary": "Against measurements on dense films and bulk glasses of oxides and oxynitrides, this method's mean error, and its root-mean-square error in a change, were: density 1% low and 5% (45 cases); Young's modulus 18% low and 21% (29 cases); index 1% high and 3% (34 cases); dielectric constant κ 3% low and 37% (76 cases); Tauc gap 13% low and 23% (31 cases, and 1 with no value). Over amorphous materials of all sorts, they were 1% high and 2% for 50 bond lengths, and 1% high and 13% for 53 coordination numbers. No formation energy or thermal conductivity was compared. Those cases had ε∞ from VASP's finite field at one k-point, so the index and κ with our DFT code's ε∞ haven't been compared with measurements.", "properties": {"density": {"bar": "met", "least_change_taken_as_resolved": "12%"}, "Young's modulus": {"bar": "missed, with an error in a change of 21% (23% among films), against a bar of 11% and 64% for predicting no change", "least_change_taken_as_resolved": "26%"}, "refractive index": {"bar": "missed, with an error in a change of 4.1% among films, against a bar of 3.5% and 19% for predicting no change", "least_change_taken_as_resolved": "7%"}, "dielectric constant κ": {"bar": "missed, with an error in a change of 37% (45% among films), against a bar of 15% and 90% for predicting no change", "least_change_taken_as_resolved": "57%"}, "mean bond length": {"bar": "missed, with an error in a change of 2.7% among films, against a bar of 2% and 22% for predicting no change", "least_change_taken_as_resolved": "4%"}, "mean coordination number": {"bar": "missed, with an error in a change of 13% (15% among films), against a bar of 10% and 69% for predicting no change", "least_change_taken_as_resolved": "17%"}}}, "density_g_per_cm3": {"mean": 7.008, "standard_error": 0.052, "cells": 6}, "youngs_modulus_gpa": {"mean": 108.154, "standard_error": 5.988, "cells": 6}, "refractive_index": {"mean": 2.19, "standard_error": 0.004, "cells": 4}, "static_dielectric_constant": {"mean": 16.359, "standard_error": 0.58, "cells": 4}, "mean_coordination": {"mean": 5.613, "standard_error": 0.041, "cells": 6}, "mean_bond_length_angstrom": {"mean": 2.154, "standard_error": 0.004, "cells": 6}, "formation_energy_ev_per_atom": {"mean": -1.901, "standard_error": 0.018, "cells": 6}, "reuss_lower_bound_on_youngs_modulus_gpa": 98.458, "neighbours": {"Hf": {"O": {"number": 6.071, "median_distance_angstrom": 2.097}}, "In": {"O": {"number": 5.585, "median_distance_angstrom": 2.158}}, "O": {"Hf": {"number": 0.234, "median_distance_angstrom": 2.097}, "In": {"number": 3.437, "median_distance_angstrom": 2.158}}}, "notes_on_the_results": {"remarks": ["2 of the 6 melts showed Bragg peaks at first, and ended amorphous only when cooled again, faster.", "HSE06's highest filled and lowest empty levels at Γ, which may be a defect's, lie 2.17, 2.24, 2.00, 2.24 eV apart in the cells. It puts the six levels on each side of the gap 1.05 eV further apart, on average, than r²SCAN does.", "No Tauc gap is given, since the fitted line ends below the cells' lowest transitions.", "The cells' own indices are 2.190, 2.179, 2.197, 2.196, and those cells' mean density is 7.017 g/cm³."]}, "run_times": ["r²SCAN response to a field in our DFT code, 4 runs (99 to 101 atoms): 33 to 40 s each on one H100."]}